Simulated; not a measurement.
{"formula": "Sc4Mg5In", "space_group": "C2/m", "property": "relaxed structure and formation energy", "method": {"name": "r²SCAN", "program": "dft", "known_error": "On alloys and other crystals with few anions or none in our tests, it missed measured formation enthalpies by 0.05 eV per atom and volumes by 1.5% on average. Its competing phases and elements may have used any of our builds. Put on one zero, their energies agreed within 0.13 meV per atom in nine of ten, but about one magnetic run in fifty ended in another state."}, "notes": ["A learned potential took the relaxation's first steps, and DFT finished it. No distortion of lower symmetry was looked for, except any that an order of spins or orbitals brings, so the crystal may be unstable against one.", "The hull is built from a list of measured and predicted phases of these elements, in the same method. Most of those were relaxed by a learned potential and then loosely by DFT, which in a few left the potential's cell as it was.", "In our tests the cohesive energies of 22 transition metals missed by 0.4 eV per atom on average, and a compound carries its elements' errors in proportion.", "The states at the Fermi level are averaged over about 0.1 eV.", "A label such as Sc1 counts that element's sites, in the structure's order.", "The formation energy is relative to hcp Sc (ferromagnetic in r²SCAN, unlike the real metal; the moments lower that metal by about 40 meV per Sc atom), hcp Mg and tetragonal In.", "Our list of phases has no other structure of this formula, so none was compared."], "caution": "Some of these results are doubtful; see the notes after them.", "structure": {"cell": {"a": 14.952, "b": 5.048, "c": 6.234, "beta": 105.07}, "sites": [["Sc", "4i", 0.1965, 0, 0.7997], ["Sc", "4i", 0.4012, 0, 0.6031], ["Mg", "2a", 0, 0, 0], ["Mg", "4i", 0.2015, 0, 0.2995], ["Mg", "4i", 0.3979, 0, 0.09], ["In", "2c", 0, 0, 0.5]], "relaxed_in": "r²SCAN", "before_relaxation": {"source": "a calculated one from the Alexandria database", "space_group": "C2/m", "cell": {"a": 15.039, "b": 5.035, "c": 6.234, "beta": 105.33}, "sites": [["Sc", "4i", 0.1973, 0, 0.8013], ["Sc", "4i", 0.4005, 0, 0.6039], ["Mg", "2a", 0, 0, 0], ["Mg", "4i", 0.2015, 0, 0.3001], ["Mg", "4i", 0.3986, 0, 0.0912], ["In", "2c", 0, 0, 0.5]]}}, "values": {"formation_energy_eV_per_atom": -0.152, "energy_above_hull_meV_per_atom": 16, "cohesive_energy_eV_per_atom": 2.86, "band_gap_eV": 0.0, "states_at_fermi_level_per_eV_per_atom": 0.67, "unenhanced_sommerfeld_coefficient_mJ_per_K2_per_mol_of_atoms": 1.59, "density_g_per_cm3": 3.04, "volume_Å3_per_atom": 22.72, "magnetic_order": "ferromagnetic", "kind_of_order_is_decided_in_this_method": false, "net_moment_μB_per_formula_unit": 0.3, "dimensions_of_bonding": 3, "is_polar": false, "nearest_neighbours_Å": {"Sc–In": 3.04, "Sc–Mg": 3.05, "Mg–Mg": 3.08}, "neighbours": {"Sc1": "1 In at 3.04 Å, 8 Mg at 3.06 to 3.48 Å and 5 Sc (1 at 3.58, 2 at 3.59 and 2 at 3.62 Å)", "Sc2": "8 Mg (6 at 3.05 to 3.19 and 2 at 3.57 Å), 2 In at 3.08 Å and 4 Sc (1 at 3.52, 1 at 3.58 and 2 at 3.59 Å)", "Mg1": "6 Mg (4 at 3.08 and 2 at 3.10 Å), 2 In at 3.12 Å and 6 Sc (2 at 3.48 and 4 at 3.57 Å)", "Mg2": "7 Sc (5 at 3.09, 1 at 3.10 and 1 at 3.14 Å), 6 Mg (1 at 3.10 and 5 at 3.51 to 3.58 Å) and 1 In at 3.55 Å", "Mg3": "6 Sc at 3.05 to 3.19 Å, 6 Mg (2 at 3.08, 2 at 3.51 and 2 at 3.55 Å) and 2 In at 3.63 Å", "In": "6 Sc (2 at 3.04 and 4 at 3.08 Å) and 8 Mg (2 at 3.12, 2 at 3.55 and 4 at 3.63 Å)"}, "lowest_mixture_of_other_formulas": [{"formula": "ScMg3", "space_group": "P6_3/mmc", "share_of_atoms": 0.667, "formation_energy_eV_per_atom": -0.033, "structure_is_from": "the Materials Project"}, {"formula": "Sc2In", "space_group": "P6_3/mmc", "share_of_atoms": 0.2, "formation_energy_eV_per_atom": -0.477, "structure_is_from": "the Materials Project"}, {"formula": "Sc3In", "space_group": "P6_3/mmc", "share_of_atoms": 0.133, "formation_energy_eV_per_atom": -0.382, "structure_is_from": "the Materials Project"}], "energy_above_that_mixture_meV_per_atom": 16}, "notes_on_the_results": {"notes": ["The relaxed crystal is itself among the listed phases, one from Alexandria.", "The magnetic order is undecided, since the lowest states are too close to rank with confidence. DFT often gives a metal weak moments that the real one lacks, so this one's may not be real."]}, "run_times": {"relaxation_and_ground_state": ["The learned potential PET-MAD, first guess at the structure, which DFT may not use (10 atoms): 12 s on 4 vCPUs (AMD EPYC).", "r²SCAN single point, 2 runs (10 atoms): 12 s (160 k-points, light settings) and 29 s (48 k-points, spin-polarised) on 4 vCPUs (AMD EPYC).", "r²SCAN single point, 11 runs: from 10 s (10 atoms, 160 k-points, spin-polarised, light settings) to 79 s (20 atoms, 98 k-points, spin-polarised, light settings) on 16 vCPUs (AMD EPYC), summing to 4.8 min.", "r²SCAN relaxation (10 atoms, 200 k-points, spin-polarised, 5 steps): 21 s on 16 vCPUs (AMD EPYC).", "r²SCAN single point with band energies (10 atoms, 420 k-points, bands at 282 k-points, spin-polarised): 30 s on 16 vCPUs (AMD EPYC).", "Together these used 93 vCPU-minutes."]}}